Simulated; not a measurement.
{"material": "amorphous SiO₂/largely crystalline HfO₂ with an oxide layer of 50% Nb and 50% Sc, at 10.9×10¹⁴ cations/cm²", "family": "thinner and thicker dipole layers between amorphous silica and largely crystalline hafnia", "design": {"dopant": "Nb", "codopant": "Sc", "share": 50, "cations": 12}, "added_cations_1e14_per_cm2": {"Nb": 5.44, "Sc": 5.44}, "method": "Learned potentials made this structure. NEP89 quenched the two films, and PET-MAD relaxed them, and then, with every mass set to 25 u, melted the middle of the stack at 5000 K, held it at 3200 K for 4.5 ps, cooled it to 1400 K in 9 ps and then to 100 K, and relaxed it. r²SCAN at 500 eV (PAW, Γ point, dipole correction) then relaxed it for up to 12 steps, towards 0.12 eV/Å. Atoms tagged 0 stayed where the potentials put them, and those tagged 2 moved as one body. The undoped stacks' and crystalline oxides' values were calculated beforehand in the DFT code, with the same PAW files. A threshold shift is the vacuum step of a blank, which is the same stack with a layer of HfO₂, less this stack's. The blank's layer has as many cations as this one. What HSE06 adds to the blank is taken from a blank with eight. No cell was tested for whether bonds still join the silica to the hafnia.", "check_against_measurements": "At this dose the method failed its check. With La, Al and Y, mean shifts from the blank were 0.37 V off, where predicting no shift gives 0.29, though the three came out in the measured order. From the stack with no layer, which wasn't the check's zero, they were 0.20 V off. The measured values were interpolated or scaled from other doses, and the other elements and quantities are unchecked at this one. No measured shift was compared for Nb. Measured with Sc alone, in other stacks: −0.05 V for a whole film of its oxide, with fixed charge taken out (Adachi et al., ECS Transactions 11(4), 157, 2007).", "limits": "There is no silicon channel, gate metal or fixed charge, and the layer was put at the interface by hand. The potentials have no explicit long-range electrostatics. PET-MAD's energies favour large dipoles more than r²SCAN's do, so it probably exaggerates differences between layers. The slab's free faces can set its gap. The melt's height is fixed by an assumed volume for each oxide, which the added thickness mostly repeats.", "note": "This is one small glass. Its step scatters from glass to glass by 0.6 to 1.2 V, depending on the layer, so only the mean of many is a prediction. A state's shares are as the DFT code divides it among the atoms, and another division would give other shares.", "zero_of_the_shifts": "The blank only adds HfO₂ to HfO₂, which should shift nothing, yet its vacuum step lies 0.41 ± 0.05 V from that of the stack with no layer, for an unknown cause. So the zero of these shifts is unsure by about that much, and those from the blank were mostly more negative than the measured ones. This layer's mean shift is negative from the blank and positive from the stack with no layer, so the calculation doesn't show which way it moves a threshold.", "threshold_shift_of_all_cells_V": {"mean": -0.199, "standard_error": 0.065, "cells": 128, "mean_from_the_stack_with_no_layer": 0.211}, "r2SCAN": {"vacuum_step_hafnia_less_silica_eV": -0.723, "slab_gap_eV": 3.364, "highest_filled_state_shares": {"Si": 0.0, "O": 0.95, "Hf": 0.05, "Nb": 0.0, "Sc": 0.0}, "lowest_empty_state_shares": {"Si": 0.01, "O": 0.31, "Hf": 0.0, "Nb": 0.63, "Sc": 0.05}, "threshold_shift_V": -1.505, "largest_force_left_eV_per_angstrom": 0.094, "dopants": {"Nb": {"effective_coordination_number": 4.46, "oxygen_bond_angstrom": 1.909, "share_of_its_oxygens_on_Si": 0.3, "share_of_its_oxygens_on_Hf": 0.26}, "Sc": {"effective_coordination_number": 4.91, "oxygen_bond_angstrom": 2.076, "share_of_its_oxygens_on_Si": 0.52, "share_of_its_oxygens_on_Hf": 0.15}}, "Si_O_Si_bridges": 40, "oxygens_on_one_Si": 16, "O_O_bonds": 0}, "structure_from_the_learned_potentials": {"cell_angstrom": [10.5, 10.5, 31.0], "elements": "Si O O O O O O Si O Si O O Si O Si Si O O O O O O O Si O Si Si Si O Si O O Si O Si O O O Si Si O O O O O O Si Si O O O O O O Si Si O O O O O Si Si O O O O Si O Si O Si O Hf Hf O Hf Hf Hf O O Hf Hf O O Hf Hf O Hf O O O O O O O Hf O Hf Hf O O O Hf O O O O O O Hf O O Hf O O O Hf O O O Hf O O O Hf O Hf O O O O O O O Hf Hf O Hf Hf O O O O O Nb O Nb Nb O O Sc O O O O O O Sc O O Sc O Nb O O Nb O Sc O O Sc O O O O Nb O O Sc", "tags": "000101010101000101100110101010011100000101101001111000110010110010111110122221212221221211212122211112212211221111111222222112211121212112212111111111111111111111111111111111111111", "positions_angstrom": [[4.192, 7.309, 6.495], [10.113, 2.678, 7.171], [5.676, 0.878, 5.373], [5.013, 3.096, 10.685], [7.445, 2.252, 6.879], [2.303, 6.998, 10.991], [2.158, 2.069, 6.65], [3.169, 8.319, 11.217], [2.629, 6.923, 6.268], [1.452, 8.844, 13.532], [1.363, 6.406, 8.596], [2.762, 4.638, 10.59], [7.486, 5.762, 8.83], [6.693, 7.176, 8.717], [5.198, 10.013, 6.192], [8.021, 0.393, 9.946], [8.448, 8.192, 6.629], [7.974, 5.302, 10.322], [9.549, 3.485, 11.645], [10.499, 6.681, 6.228], [5.989, 3.708, 5.506], [3.86, 0.838, 11.256], [9.234, 6.022, 12.635], [3.377, 1.341, 7.446], [5.59, 8.774, 16.388], [1.363, 6.176, 6.968], [8.186, 1.292, 16.263], [5.959, 2.256, 6.256], [8.941, 0.255, 11.274], [1.162, 3.162, 7.332], [6.44, 9.789, 7.214], [1.463, 3.195, 15.43], [1.698, 5.852, 10.07], [9.674, 1.921, 16.169], [8.837, 1.728, 7.476], [5.156, 6.067, 6.136], [8.263, 9.516, 9.032], [6.666, 4.734, 7.876], [5.213, 7.354, 9.333], [8.524, 8.767, 16.56], [4.788, 8.552, 5.589], [1.075, 0.981, 10.947], [4.964, 5.766, 9.851], [4.737, 2.256, 7.356], [6.474, 0.785, 10.338], [1.644, 3.34, 8.887], [6.424, 5.077, 6.282], [10.381, 0.307, 11.995], [7.421, 1.957, 14.942], [9.184, 4.269, 14.863], [5.843, 1.426, 12.777], [8.926, 6.031, 8.146], [8.643, 1.626, 9.084], [3.774, 10.405, 6.862], [5.332, 1.57, 11.251], [9.245, 5.084, 11.352], [4.245, 7.67, 8.093], [7.83, 5.786, 5.781], [4.719, 8.209, 10.64], [1.404, 4.589, 6.645], [5.542, 6.01, 17.268], [5.912, 4.753, 13.498], [8.938, 6.659, 6.636], [8.978, 0.225, 6.864], [1.514, 10.128, 14.549], [2.813, 1.052, 8.943], [0.277, 5.268, 10.606], [2.57, 0.45, 10.367], [2.42, 9.375, 10.261], [4.417, 4.616, 10.871], [7.121, 3.92, 12.864], [8.029, 9.513, 7.422], [6.156, 7.314, 20.005], [9.578, 1.526, 25.2], [4.331, 9.359, 24.099], [0.832, 7.92, 25.623], [6.08, 1.524, 25.2], [0.855, 3.168, 20.262], [9.578, 6.775, 25.199], [4.45, 9.63, 21.989], [2.58, 8.242, 23.806], [7.828, 9.362, 24.102], [2.58, 6.772, 25.196], [4.328, 4.336, 21.993], [0.826, 5.479, 25.566], [0.83, 4.108, 24.097], [9.736, 5.908, 21.44], [7.824, 5.482, 25.572], [2.589, 0.488, 21.477], [0.791, 9.676, 21.942], [7.831, 2.674, 25.626], [9.452, 9.789, 20.153], [6.08, 2.994, 23.811], [2.822, 5.118, 17.067], [7.831, 7.923, 25.627], [4.329, 7.92, 25.625], [7.828, 4.112, 24.1], [0.874, 9.873, 18.518], [7.897, 8.383, 20.185], [6.117, 0.588, 21.475], [9.623, 7.306, 19.859], [2.58, 2.992, 23.805], [4.328, 2.671, 25.625], [4.45, 8.382, 20.384], [7.825, 0.232, 25.575], [9.568, 0.272, 23.615], [5.855, 9.894, 19.712], [2.669, 9.375, 20.187], [0.832, 2.67, 25.624], [2.575, 0.268, 23.614], [2.694, 5.75, 21.513], [8.562, 3.956, 17.846], [7.939, 6.882, 21.687], [4.307, 3.039, 20.329], [2.576, 1.875, 19.877], [2.624, 4.443, 19.976], [9.643, 1.999, 19.937], [0.83, 9.358, 24.098], [9.578, 8.246, 23.811], [6.075, 0.271, 23.615], [0.826, 0.229, 25.567], [4.33, 4.109, 24.098], [2.576, 5.518, 23.613], [7.865, 1.691, 21.678], [7.629, 9.599, 21.891], [6.08, 6.772, 25.199], [6.074, 5.521, 23.613], [6.138, 5.811, 21.491], [0.883, 1.7, 21.743], [1.084, 6.97, 21.356], [4.33, 0.229, 25.57], [9.669, 4.478, 20.126], [6.081, 8.245, 23.811], [4.309, 1.587, 21.767], [9.567, 5.522, 23.614], [7.982, 3.105, 20.048], [9.597, 0.669, 21.55], [9.579, 2.996, 23.811], [2.58, 1.522, 25.198], [0.66, 8.679, 20.163], [4.329, 5.478, 25.569], [0.779, 3.369, 18.106], [7.623, 4.318, 21.72], [0.924, 4.441, 21.964], [3.524, 1.529, 14.194], [5.374, 1.896, 14.631], [10.115, 8.933, 16.361], [1.316, 9.797, 16.769], [1.688, 1.83, 14.219], [2.177, 0.978, 16.639], [6.431, 6.118, 14.183], [1.022, 3.209, 10.852], [6.116, 2.157, 20.029], [4.75, 5.062, 12.387], [7.854, 8.806, 18.056], [5.511, 4.777, 19.817], [5.255, 1.049, 16.221], [2.38, 8.311, 16.808], [9.452, 6.306, 14.608], [3.933, 6.81, 15.124], [3.431, 6.79, 19.422], [2.498, 2.851, 17.27], [7.5, 1.38, 17.716], [5.622, 7.079, 15.713], [2.925, 8.713, 12.768], [7.942, 10.185, 15.928], [4.159, 5.338, 18.368], [5.21, 3.783, 14.68], [2.021, 6.598, 15.878], [8.064, 7.471, 15.687], [1.792, 2.872, 12.7], [6.268, 10.294, 17.645], [0.375, 9.324, 12.377], [10.285, 1.307, 13.271], [0.971, 7.463, 14.244], [0.149, 5.702, 16.261], [9.956, 3.886, 16.739], [4.348, 6.944, 21.837], [4.21, 3.35, 18.217], [8.672, 2.934, 13.528]]}, "structure_after_r2SCAN": {"cell_angstrom": [10.5, 10.5, 31.0], "elements": "Si O O O O O O Si O Si O O Si O Si Si O O O O O O O Si O Si Si Si O Si O O Si O Si O O O Si Si O O O O O O Si Si O O O O O O Si Si O O O O O Si Si O O O O Si O Si O Si O Hf Hf O Hf Hf Hf O O Hf Hf O O Hf Hf O Hf O O O O O O O Hf O Hf Hf O O O Hf O O O O O O Hf O O Hf O O O Hf O O O Hf O O O Hf O Hf O O O O O O O Hf Hf O Hf Hf O O O O O Nb O Nb Nb O O Sc O O O O O O Sc O O Sc O Nb O O Nb O Sc O O Sc O O O O Nb O O Sc", "tags": "000101010101000101100110101010011100000101101001111000110010110010111110122221212221221211212122211112212211221111111222222112211121212112212111111111111111111111111111111111111111", "positions_angstrom": [[4.192, 7.309, 6.495], [10.113, 2.678, 7.171], [5.676, 0.878, 5.373], [5.02, 3.094, 10.643], [7.445, 2.252, 6.879], [2.352, 7.01, 10.974], [2.158, 2.069, 6.65], [3.207, 8.342, 11.163], [2.629, 6.923, 6.268], [1.519, 8.93, 13.434], [1.363, 6.406, 8.596], [2.789, 4.649, 10.566], [7.486, 5.762, 8.83], [6.693, 7.176, 8.717], [5.198, 10.013, 6.192], [8.018, 0.393, 9.942], [8.448, 8.192, 6.629], [7.975, 5.302, 10.308], [9.585, 3.53, 11.586], [10.499, 6.681, 6.228], [5.989, 3.708, 5.506], [3.875, 0.831, 11.244], [9.302, 6.118, 12.531], [3.377, 1.341, 7.446], [5.835, 8.986, 16.125], [1.363, 6.176, 6.968], [8.433, 1.403, 16.068], [5.959, 2.256, 6.256], [8.94, 0.276, 11.268], [1.162, 3.162, 7.332], [6.44, 9.789, 7.214], [1.614, 3.438, 15.283], [1.734, 5.863, 10.064], [9.9, 2.068, 15.9], [8.837, 1.728, 7.476], [5.156, 6.067, 6.136], [8.263, 9.516, 9.032], [6.666, 4.734, 7.876], [5.213, 7.354, 9.333], [8.741, 8.901, 16.356], [4.788, 8.552, 5.589], [1.086, 0.984, 10.909], [4.963, 5.767, 9.815], [4.737, 2.256, 7.356], [6.464, 0.775, 10.296], [1.644, 3.34, 8.887], [6.424, 5.077, 6.282], [10.392, 0.351, 11.964], [7.549, 2.083, 14.844], [9.363, 4.424, 14.742], [5.904, 1.467, 12.727], [8.926, 6.031, 8.146], [8.643, 1.626, 9.084], [3.774, 10.405, 6.862], [5.344, 1.576, 11.222], [9.277, 5.124, 11.3], [4.245, 7.67, 8.093], [7.83, 5.786, 5.781], [4.761, 8.233, 10.625], [1.404, 4.589, 6.645], [5.796, 6.227, 17.012], [6.026, 4.85, 13.403], [8.938, 6.659, 6.636], [8.978, 0.225, 6.864], [1.63, 10.228, 14.413], [2.813, 1.052, 8.943], [0.312, 5.293, 10.58], [2.582, 0.445, 10.359], [2.441, 9.372, 10.195], [4.435, 4.615, 10.84], [7.215, 3.973, 12.796], [8.029, 9.513, 7.422], [6.49, 7.501, 19.773], [9.931, 1.708, 24.924], [4.684, 9.542, 23.823], [1.185, 8.103, 25.348], [6.432, 1.707, 24.925], [1.189, 3.32, 20.023], [9.931, 6.958, 24.923], [4.787, 9.811, 21.729], [2.933, 8.425, 23.531], [8.181, 9.545, 23.826], [2.933, 6.954, 24.92], [4.677, 4.511, 21.713], [1.179, 5.662, 25.29], [1.182, 4.291, 23.822], [10.092, 6.07, 21.175], [8.177, 5.664, 25.297], [2.935, 0.658, 21.205], [1.138, 9.842, 21.666], [8.184, 2.857, 25.35], [9.794, 9.926, 19.884], [6.433, 3.177, 23.535], [3.081, 5.258, 16.858], [8.184, 8.106, 25.351], [4.682, 8.103, 25.349], [8.181, 4.294, 23.825], [1.221, 10.17, 18.348], [8.259, 8.523, 19.939], [6.454, 0.771, 21.215], [9.979, 7.455, 19.583], [2.933, 3.175, 23.53], [4.68, 2.854, 25.349], [4.779, 8.544, 20.152], [8.178, 0.415, 25.299], [9.92, 0.455, 23.34], [6.114, 10.09, 19.467], [3.013, 9.535, 19.925], [1.185, 2.853, 25.348], [2.928, 0.45, 23.338], [3.043, 5.921, 21.244], [8.81, 4.038, 17.686], [8.296, 7.044, 21.423], [4.651, 3.203, 20.063], [2.921, 2.039, 19.6], [2.967, 4.604, 19.7], [9.99, 2.15, 19.676], [1.183, 9.541, 23.822], [9.931, 8.429, 23.535], [6.428, 0.454, 23.339], [1.179, 0.412, 25.292], [4.682, 4.292, 23.822], [2.929, 5.7, 23.338], [8.21, 1.856, 21.412], [7.969, 9.774, 21.612], [6.433, 6.955, 24.924], [6.426, 5.704, 23.337], [6.479, 5.984, 21.226], [1.229, 1.857, 21.486], [1.432, 7.139, 21.101], [4.683, 0.412, 25.294], [10.018, 4.636, 19.875], [6.434, 8.428, 23.536], [4.644, 1.766, 21.505], [9.92, 5.704, 23.338], [8.33, 3.267, 19.783], [9.933, 0.823, 21.271], [9.932, 3.179, 23.535], [2.933, 1.705, 24.922], [1.011, 8.836, 19.91], [4.682, 5.661, 25.293], [1.064, 3.518, 17.892], [7.959, 4.494, 21.447], [1.279, 4.617, 21.694], [3.638, 1.758, 14.13], [5.499, 2.052, 14.559], [10.349, 9.015, 16.292], [1.524, 9.947, 16.598], [1.779, 1.945, 14.206], [2.263, 1.205, 16.336], [6.57, 6.262, 13.961], [1.034, 3.225, 10.826], [6.454, 2.338, 19.77], [4.803, 5.081, 12.336], [8.07, 8.948, 17.838], [5.835, 4.966, 19.538], [5.373, 1.229, 16.16], [2.577, 8.448, 16.652], [9.641, 6.439, 14.47], [4.11, 7.008, 14.929], [3.744, 6.951, 19.199], [2.788, 3.031, 17.058], [7.8, 1.452, 17.538], [5.82, 7.284, 15.463], [2.988, 8.794, 12.693], [8.239, 10.314, 15.669], [4.458, 5.495, 18.138], [5.355, 3.938, 14.641], [2.235, 6.724, 15.731], [8.26, 7.625, 15.473], [1.846, 2.912, 12.622], [6.482, 10.443, 17.458], [0.388, 9.36, 12.322], [10.332, 1.371, 13.212], [1.082, 7.542, 14.139], [0.339, 5.847, 16.157], [10.214, 4.04, 16.564], [4.686, 7.116, 21.599], [4.533, 3.525, 17.952], [8.806, 3.024, 13.481]]}, "run_times": ["melt and quench of 2 cells with the learned potential PET-MAD, 64 runs (180 atoms): 2,268 to 5,567 s each on 4 vCPUs (AMD EPYC, Intel Xeon).", "r²SCAN relaxation, 128 runs (180 atoms): 93 to 1,139 s each on 16 vCPUs (AMD EPYC, Intel Xeon).", "HSE06 single point, 4 runs (180 atoms): 490 to 1,133 s each on 16 vCPUs (AMD EPYC, Intel Xeon)."]}